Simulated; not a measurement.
{"formula": "Zr2TiCu", "space_group": "P4/mmm", "property": "electric field gradients and quadrupole couplings", "method": {"name": "r²SCAN", "program": "dft", "known_error": "In our tests on 74 crystals, 83 quadrupole couplings of various elements lay typically 10% from the measured ones, and within 25% four times in five, though small ones can be far off."}, "notes": ["The gradients are for atoms at rest. Vzz is the tensor's principal value of largest size. A coupling is the size of eQVzz/h, for the isotope's tabulated quadrupole moment Q (Stone, IAEA, INDC(NDS)-0833, 2021)."], "caution": "Some of these results are doubtful; see the notes after them.", "values": {"sites": {"Zr": {"Vzz_1e21_V_per_m2": -2.23, "asymmetry": 0.0, "isotope": "91Zr", "quadrupole_coupling_size_MHz": 9.51, "highest_NQR_line_MHz": 2.85}, "Ti": {"Vzz_1e21_V_per_m2": -0.51, "asymmetry": 0.0, "isotope": "49Ti", "quadrupole_coupling_size_MHz": 3.07, "highest_NQR_line_MHz": 0.659}, "Cu": {"Vzz_1e21_V_per_m2": -2.56, "asymmetry": 0.0, "Vzz_axis": "along c", "isotope": "63Cu", "quadrupole_coupling_size_MHz": 13.6, "highest_NQR_line_MHz": 6.81}}}, "structure": {"cell": {"a": 3.096, "c": 7.815}, "sites": [["Zr", "2g", 0, 0, 0.2662], ["Ti", "1c", 0.5, 0.5, 0], ["Cu", "1d", 0.5, 0.5, 0.5]], "relaxed_in": "r²SCAN", "starting_structure": "a calculated one from the Alexandria database"}, "ground_state": {"method": "r²SCAN", "program": "dft", "energy_above_hull_meV_per_atom": 39, "magnetic_order": "none"}, "notes_on_the_results": {"notes": ["By Löwdin's projections, Cu's d orbitals hold 9.68 electrons, and dxy + dx²−y² − (dxz + dyz)/2 − dz² is 0.00, with z along the axis of Vzz. These counts move charge from anions to cations, so they compare only between sites with like neighbours, and to about 0.03 electron. A positive imbalance makes Vzz more positive, but uneven p orbitals, which aren't counted, often outweigh it.", "At Zr and Ti, a coarser mesh of k-points may change the gradient by up to a quarter, or by 0.04 × 10²¹ V/m² where it is small."]}, "run_times": {"this_property": ["r²SCAN single point with electric field gradients (4 atoms, 12,960 k-points): 17 s on 16 vCPUs (AMD EPYC).", "r²SCAN single point with electric field gradients (4 atoms, 5,054 k-points): 27 s on 4 vCPUs (AMD EPYC).", "r²SCAN single point (4 atoms, 2,700 k-points): 21 s on 4 vCPUs (AMD EPYC).", "Together these used 7.7 vCPU-minutes."]}}